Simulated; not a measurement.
{"formula": "Fe2Cr3O12", "space_group": "Pbcn", "property": "orbital make-up of the electronic states", "method": {"name": "r²SCAN+U (U = 2.5 eV on Fe and 1 eV on Cr), with Löwdin's projections of the states", "program": "our DFT code", "known_error": "In our tests on eleven compounds of Cr to Ni, VASP's U, which acts on other orbitals than our DFT code's, gave the d states 1 to 9 points more of the valence edge, in one made the lowest empty state another band's, and moved the d states' centre up by up to 0.4 eV and the anion's p down by up to 0.6 in the five where those were compared, while another choice of orbitals often changes a share by 10 to 60% of itself."}, "notes": ["Our DFT code projects the states on free atoms' orbitals, made orthogonal by Löwdin's method, and our own script averages over energy, so counts and shares are approximate.", "A shell's centre is the mean energy of the middle 80% of its filled states, over all its element's atoms, and its marks are the means around their 10% and 90% points. Its count includes its share of the bonds, so a formally empty shell has one too.", "What a shell has below the lowest energy that is counted, as in the 2s bands of N, O and F, is left out, so its count can be short.", "Energies are from the valence-band top, and states are counted down to −12 eV. A shell may have gaps between its marks, so its centre is a mean and needn't be a level. Weight in a distant band can pull a mark far out, and the centre too.", "The U lowers the filled states of the shell that it acts on and raises the empty ones, so these figures depend on its size.", "The shares of the highest filled and the lowest empty state are means over any states that are degenerate with them. Those within 0.3 eV can differ, since a flatter band nearby can outweigh that state.", "The rest of the states lies in shells that aren't named, such as most elements' outer s, or in no orbital, as between the atoms. Most metals' empty p shells aren't projected on, so their neighbours' counts and shares take in part of that weight.", "The remaining notes are on the crystal's structure and ground state.", "In our tests on oxides, the gap in r²SCAN with a U missed measured ones by 0.5 eV on average, and was about as often too wide as too narrow.", "r²SCAN+U can choose the wrong magnetic order, or give one to a crystal that really has none."], "structure": {"cell": {"a": 12.29, "b": 8.983, "c": 9.025}, "sites": [["Fe", "8d", 0.1202, 0.2509, 0.0399], ["Cr", "4c", 0, 0.526, 0.25], ["Cr", "8d", 0.1469, 0.0961, 0.3794], ["O", "8d", 0.0264, 0.1643, 0.4127], ["O", "8d", 0.0529, 0.3701, 0.8802], ["O", "8d", 0.0951, 0.4192, 0.1803], ["O", "8d", 0.1457, 0.0854, 0.9004], ["O", "8d", 0.1815, 0.1336, 0.2079], ["O", "8d", 0.2345, 0.1699, 0.495]], "relaxed_in": "r²SCAN+U (U = 2.5 eV on Fe and 1 eV on Cr)", "starting_structure": "a calculated one from the Alexandria database"}, "values": {"filled_shells": {"Fe 3d": {"electrons_per_atom": 5.5, "centre_eV": -5.61, "lower_mark_eV": -6.8, "upper_mark_eV": -1.6}, "Cr 3d": {"electrons_per_atom": 3.9, "centre_eV": -3.73, "lower_mark_eV": -5.0, "upper_mark_eV": -2.3}, "O 2p": {"electrons_per_atom": 4.7, "centre_eV": -2.3, "lower_mark_eV": -4.8, "upper_mark_eV": -0.4}}, "shares_within_0.3_eV_of_the_valence_band_top_percent": {"O 2p": 94, "Fe 3d": 4, "Cr 3d": 1, "the rest": 1}, "shares_within_0.3_eV_of_the_conduction_band_bottom_percent": {"Fe 3d": 47, "Cr 3d": 31, "O 2p": 19, "the rest": 3}, "shares_of_the_highest_filled_state_percent": {"O 2p": 97, "Fe 3d": 2, "the rest": 1}, "shares_of_the_lowest_empty_state_percent": {"Fe 3d": 46, "Cr 3d": 33, "O 2p": 18, "the rest": 3}}, "ground_state": {"method": "r²SCAN+U", "program": "our DFT code", "energy_above_hull_meV_per_atom": 0, "magnetic_order": "antiferromagnetic"}, "run_times": {"this_property": ["Our DFT code, r²SCAN+U single point with density of states (68 atoms, 3×3×3 k-mesh, 210-point k-mesh for the density of states, spin-polarised): 28 min on 16 vCPUs (Intel Xeon)."]}}